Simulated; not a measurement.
{"material": "amorphous Ga₆₁In₁₅Zn₁₃Si₁₁ oxide", "family": "amorphous oxide semiconductors", "design": {"base": "Ga", "second": "In", "second_percent": 15, "third": "Zn", "third_percent": 13, "fourth": "Si", "fourth_percent": 11}, "nominal_atomic_percent": {"Ga": 24.5, "In": 6.02, "O": 59.84, "Si": 4.42, "Zn": 5.22}, "method": "One cell of this glass, which learned potentials quenched from the melt and DFT then relaxed. One cell's values scatter about the glass's. Springs kept the hot anions from pairing. So fast a quench leaves more disorder than a real glass has, and the composition may really crystallise or unmix. VASP then calculated the cells in r²SCAN+rVV10 at one k-point, without spin. A learned potential proposes how the ions follow a strain or a field, and directions in which it slides are pinned. That can leave one cell's modulus a fifth too high. The moduli are Voigt's averages, an upper bound. Neighbours are counted within 1.32 times the cation's usual distance to its three nearest anions, and their means are over the cations. The mean bond length averages each kind of bond's median. The formation energy is from the elements' crystals and molecules, with no correction. The electrons' responses are plain r²SCAN's. The spectrum is of independent electrons on a finer mesh, with the empty bands raised by HSE06's shift. Tauc's line is fitted where α is 30,000 to 200,000 per cm, and no gap is given where it ends well below the cells' lowest transitions. The index is at 633 nm, from ε∞ in a finite field, with that spectrum's dispersion.", "check_against_measurements": {"summary": "Against measurements on dense films and bulk glasses of oxides and oxynitrides, this method's mean error, and its root-mean-square error in a change, were: density 1% low and 5% (45 cases); Young's modulus 18% low and 21% (29 cases); index 1% high and 3% (34 cases); dielectric constant κ 3% low and 37% (76 cases); Tauc gap 13% low and 23% (31 cases, and 1 with no value). Over amorphous materials of all sorts, they were 1% high and 2% for 50 bond lengths, and 1% high and 13% for 53 coordination numbers. No formation energy or thermal conductivity was compared.", "properties": {"density": {"bar": "met", "least_change_taken_as_resolved": "12%"}, "Young's modulus": {"bar": "missed, with an error in a change of 21% (23% among films), against a bar of 11% and 64% for predicting no change", "least_change_taken_as_resolved": "26%"}, "refractive index": {"bar": "missed, with an error in a change of 4.1% among films, against a bar of 3.5% and 19% for predicting no change", "least_change_taken_as_resolved": "7%"}, "dielectric constant κ": {"bar": "missed, with an error in a change of 37% (45% among films), against a bar of 15% and 90% for predicting no change", "least_change_taken_as_resolved": "57%"}, "mean bond length": {"bar": "missed, with an error in a change of 2.7% among films, against a bar of 2% and 22% for predicting no change", "least_change_taken_as_resolved": "4%"}, "mean coordination number": {"bar": "missed, with an error in a change of 13% (15% among films), against a bar of 10% and 69% for predicting no change", "least_change_taken_as_resolved": "17%"}}}, "atoms_in_the_cell": {"Ga": 24, "In": 6, "O": 60, "Si": 5, "Zn": 5}, "density_g_per_cm3": 5.191, "youngs_modulus_gpa": 115.729, "mean_coordination": 4.55, "mean_bond_length_angstrom": 1.918, "formation_energy_ev_per_atom": -2.071, "static_dielectric_constant": 10.749, "refractive_index": 1.89, "bulk_modulus_gpa": 97.196, "shear_modulus_gpa": 44.458, "electronic_dielectric_constant": 3.456, "hse06_gap_between_levels_at_gamma_ev": 3.319, "failures": [], "structure_from_the_learned_potential": {"cubic_cell_side_angstrom": 10.694, "positions_angstrom": {"Ga": [[1.208, 1.899, 5.407], [6.671, 1.215, 3.366], [1.92, 2.91, 2.898], [7.541, 3.482, 9.25], [1.551, 9.772, 6.026], [0.675, 0.379, 2.773], [8.357, 7.764, 3.121], [0.016, 8.141, 8.404], [5.883, 8.728, 1.988], [8.988, 2.161, 1.197], [2.431, 5.661, 2.463], [5.042, 9.866, 5.092], [2.719, 8.736, 3.404], [6.288, 5.872, 0.45], [6.383, 1.04, 0.039], [4.947, 3.222, 2.057], [9.103, 9.758, 0.671], [1.138, 10.623, 9.317], [8.604, 10.223, 8.618], [5.662, 8.706, 9.611], [4.826, 4.723, 8.422], [6.357, 5.393, 3.666], [3.151, 7.678, 8.155], [0.064, 2.847, 9.374]], "In": [[1.638, 5.317, 10.02], [7.612, 8.065, 6.695], [3.487, 10.681, 0.857], [6.616, 1.938, 6.941], [9.091, 10.435, 5.46], [3.773, 0.424, 7.78]], "O": [[0.874, 4.676, 2.838], [5.029, 3.437, 7.061], [7.696, 4.423, 4.756], [0.033, 1.226, 8.68], [4.865, 5.294, 4.692], [6.009, 4.732, 1.912], [8.134, 0.548, 7.14], [3.994, 8.963, 2.144], [0.328, 2.095, 3.539], [5.872, 10.26, 3.483], [10.121, 9.572, 9.622], [0.809, 8.086, 5.544], [6.414, 2.003, 9.128], [9.036, 3.072, 10.225], [4.671, 6.534, 8.184], [7.219, 1.739, 1.625], [5.544, 7.539, 0.367], [2.14, 0.85, 6.61], [8.087, 1.416, 4.525], [9.616, 6.823, 9.175], [8.007, 6.296, 0.61], [10.553, 3.138, 5.899], [1.32, 5.395, 5.891], [6.569, 7.157, 3.111], [5.485, 10.117, 0.254], [4.687, 1.971, 0.731], [9.422, 6.248, 3.089], [5.168, 0.611, 6.285], [5.421, 2.542, 3.695], [2.268, 1.193, 2.129], [7.792, 9.092, 1.881], [10.391, 5.515, 0.663], [2.903, 0.979, 9.521], [2.575, 2.902, 4.656], [1.57, 7.027, 8.843], [1.23, 3.319, 0.019], [1.114, 9.272, 2.728], [6.995, 6.1, 6.691], [2.251, 6.602, 0.952], [8.074, 0.236, 10.299], [5.722, 8.423, 5.909], [0.364, 0.122, 4.968], [1.506, 9.358, 7.875], [7.187, 8.866, 8.647], [3.102, 7.265, 6.335], [9.503, 5.462, 6.443], [0.475, 4.279, 8.221], [9.946, 8.033, 0.914], [1.868, 9.702, 0.041], [3.461, 4.378, 9.558], [2.448, 6.875, 3.873], [9.441, 8.986, 7.228], [8.441, 8.632, 4.74], [9.212, 3.671, 2.312], [4.172, 9.168, 8.597], [3.174, 9.653, 4.918], [6.307, 4.76, 9.649], [7.889, 3.642, 7.375], [3.263, 4.033, 2.16], [9.933, 0.563, 1.544]], "Si": [[0.148, 4.565, 6.653], [7.983, 4.911, 6.3], [9.412, 6.727, 0.058], [1.825, 6.865, 5.447], [10.087, 5.063, 2.237]], "Zn": [[3.091, 2.705, 10.351], [4.308, 3.488, 5.209], [4.986, 6.631, 6.1], [9.264, 2.969, 4.239], [1.206, 8.229, 0.994]]}}, "structure_relaxed_by_dft": {"cubic_cell_side_angstrom": 10.663, "positions_angstrom": {"Ga": [[1.199, 1.904, 5.392], [6.649, 1.209, 3.362], [1.903, 2.898, 2.866], [7.5, 3.44, 9.214], [1.558, 9.746, 6.019], [0.672, 0.359, 2.783], [8.334, 7.739, 3.102], [0.013, 8.108, 8.371], [5.864, 8.707, 1.961], [8.96, 2.137, 1.188], [2.453, 5.637, 2.466], [5.032, 9.838, 5.07], [2.701, 8.702, 3.399], [6.262, 5.843, 0.447], [6.363, 1.026, 0.026], [4.946, 3.193, 2.056], [9.093, 9.724, 0.658], [1.152, 10.591, 9.289], [8.605, 10.227, 8.59], [5.639, 8.647, 9.557], [4.809, 4.748, 8.389], [6.336, 5.376, 3.652], [3.123, 7.706, 8.148], [0.052, 2.82, 9.351]], "In": [[1.621, 5.292, 10.002], [7.61, 8.044, 6.693], [3.485, 10.648, 0.85], [6.626, 1.956, 6.845], [9.069, 10.409, 5.44], [3.8, 0.49, 7.757]], "O": [[0.881, 4.656, 2.824], [5.028, 3.458, 7.027], [7.67, 4.413, 4.751], [0.011, 1.2, 8.629], [4.826, 5.299, 4.662], [6.008, 4.699, 1.904], [8.119, 0.567, 7.112], [3.969, 8.928, 2.132], [0.307, 2.091, 3.529], [5.856, 10.218, 3.451], [10.104, 9.538, 9.6], [0.8, 8.048, 5.56], [6.362, 1.965, 9.056], [9.002, 3.061, 10.192], [4.68, 6.588, 8.229], [7.183, 1.742, 1.626], [5.51, 7.503, 0.366], [2.145, 0.868, 6.603], [8.045, 1.43, 4.547], [9.547, 6.799, 9.126], [7.978, 6.276, 0.628], [10.497, 3.129, 5.898], [1.32, 5.359, 5.885], [6.537, 7.144, 3.099], [5.483, 10.062, 0.26], [4.677, 1.948, 0.719], [9.407, 6.225, 3.087], [5.165, 0.637, 6.236], [5.403, 2.538, 3.714], [2.279, 1.162, 2.152], [7.776, 9.067, 1.858], [10.361, 5.485, 0.641], [2.887, 0.988, 9.491], [2.562, 2.907, 4.63], [1.546, 6.997, 8.826], [1.215, 3.279, 0.045], [1.077, 9.21, 2.741], [6.955, 6.087, 6.688], [2.264, 6.571, 0.944], [8.075, 0.276, 10.273], [5.722, 8.41, 5.91], [0.372, 0.115, 4.95], [1.531, 9.317, 7.861], [7.194, 8.85, 8.633], [3.098, 7.22, 6.339], [9.474, 5.474, 6.433], [0.458, 4.27, 8.217], [9.928, 7.99, 0.907], [1.863, 9.674, 0.058], [3.415, 4.362, 9.482], [2.437, 6.848, 3.876], [9.439, 8.981, 7.195], [8.418, 8.605, 4.726], [9.176, 3.659, 2.297], [4.168, 9.199, 8.559], [3.165, 9.619, 4.917], [6.278, 4.732, 9.616], [7.881, 3.635, 7.352], [3.264, 4.006, 2.115], [9.912, 0.549, 1.546]], "Si": [[0.136, 4.554, 6.647], [7.957, 4.909, 6.292], [9.375, 6.697, 0.045], [1.82, 6.83, 5.444], [10.062, 5.042, 2.223]], "Zn": [[3.09, 2.708, 10.336], [4.278, 3.492, 5.199], [4.977, 6.624, 6.086], [9.228, 2.977, 4.225], [1.213, 8.189, 0.996]]}}, "run_times": ["melt and quench on the learned potential PET-MAD-S 1.6, 6 runs (97 to 100 atoms): 4,622 to 6,123 s each on 4 vCPUs (Intel Xeon).", "r²SCAN+rVV10 relaxation in VASP, 6 runs (97 to 100 atoms): 640 to 5,437 s each on 16 vCPUs (AMD EPYC, Intel Xeon).", "r²SCAN response to a field in VASP, 4 runs (97 to 100 atoms): 1,089 to 3,133 s each on 16 vCPUs (AMD EPYC, Intel Xeon).", "r²SCAN+rVV10 force constants in VASP, 4 runs (97 to 100 atoms): 1,459 to 1,873 s each on 16 vCPUs (Intel Xeon).", "r²SCAN+rVV10 elastic constants in VASP, 6 runs (97 to 100 atoms): 1,995 to 3,539 s each on 16 vCPUs (AMD EPYC).", "HSE06 levels in VASP, 4 runs (97 to 100 atoms): 216 to 340 s each on 16 vCPUs (Intel Xeon).", "r²SCAN optical spectrum in VASP, 4 runs (97 to 100 atoms): 1,115 to 1,347 s each on 16 vCPUs (Intel Xeon)."]}